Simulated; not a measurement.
{"formula": "C2H8AuClN4S2", "space_group": "C2/c", "property": "refractive index and optical absorption", "method": {"name": "r²SCAN+rVV10 by independent particles, moved to HSE06's gap, without excitons, local fields, phonons or spin–orbit coupling", "program": "dft", "known_error": "In our tests on three crystals of molecules or rare-gas atoms the refractive index was 6 to 9% too high, partly because their relaxed cells are denser than the measured ones."}, "notes": ["Local fields, which are strong in a molecule or a molecular ion, would lower the index most along its bonds, and can halve the birefringence. If p, d or f levels of Au form a band edge, spin–orbit coupling mixes them, which can shrink the spread between polarisations.", "The onsets rest on HSE06's gap, which is too narrow in such crystals, and leave out excitons, which lower a real edge and so take back much of that error, or reverse it. In our two tests, that gap lay 0.3 and 0.4 eV above the measured edge of absorption.", "The remaining notes are on the crystal's structure and ground state.", "In a crystal of molecules, the gap in r²SCAN+rVV10 was typically 35 to 45% narrower than by G₀W₀ in our tests.", "With spin–orbit coupling a gap in r²SCAN+rVV10 is usually too narrow, so it needn't be nearer the real one than the gap without."], "caution": "Some of these results are doubtful; see the notes after them.", "structure": {"cell": {"a": 8.445, "b": 15.812, "c": 6.573, "beta": 100.18}, "sites": [["Au", "4a", 0, 0, 0], ["C", "8f", 0.2518, 0.3618, 0.2778], ["N", "8f", 0.1766, 0.4304, 0.1943], ["N", "8f", 0.2059, 0.2867, 0.1987], ["H", "8f", 0.0984, 0.4248, 0.0575], ["H", "8f", 0.1138, 0.2817, 0.0772], ["H", "8f", 0.2071, 0.4883, 0.2525], ["H", "8f", 0.229, 0.2656, 0.7524], ["S", "8f", 0.0969, 0.1355, 0.5085], ["Cl", "4e", 0, 0.6331, 0.25]], "relaxed_in": "r²SCAN+rVV10", "starting_structure": "a measured one from the Crystallography Open Database"}, "values": {"refractive_index_at_long_wavelengths": 1.92, "electronic_permittivity": 3.69, "refractive_index_at_589_nm": 1.98, "refractive_index_at_589_nm_by_polarisation": {"at 28° from a": 1.78, "along b": 2.06, "at 38° from c": 2.1}, "birefringence_at_long_wavelengths": 0.281, "birefringence_at_589_nm": 0.321, "abbe_number": 19, "onset_of_direct_absorption_at_1_per_μm_eV": 3.95, "onset_above_band_gap_eV": 0.0, "onset_of_direct_absorption_at_10_per_μm_eV": 3.98, "direct_absorption_at_589_nm_per_μm": 0, "efficiency_of_an_ideal_solar_cell_0.5_μm_thick_by_direct_absorption_percent": 0.0}, "ground_state": {"method": "r²SCAN+rVV10", "program": "dft", "energy_above_hull_meV_per_atom": 54, "magnetic_order": "none"}, "notes_on_the_results": {"notes": ["Every transition is moved up by 0.68 eV, which makes the least direct gap 3.95 eV, as in HSE06. That is also its band gap.", "The transition across r²SCAN+rVV10's least direct gap, at Γ, is allowed: its Kane energy 2|p|²/m is 3.03 eV, as a mean over polarisations.", "Some polarisation reaches 1 per μm at 3.95 eV, and at 4.33 eV all of them do, a spread of 0.39 eV. The first polarisation lies perpendicular to the ab plane and the last along b, 90° apart.", "Up to 11 eV, the mean ε₂, smoothed by 0.1 eV, has peaks of 1.8 at 4.1 eV, 2.3 at 4.7 eV, 4.6 at 6.1 eV and 4.3 at 6.6 eV.", "Spin–orbit coupling, which is left out, narrows the least direct gap by 0.22 eV, and may move the onsets by as much.", "The remaining notes are on the crystal's structure and ground state.", "Its cell's c ends 8% shorter than in the measured structure from which it began. The calculation leaves out thermal and zero-point expansion."]}, "run_times": {"this_property": ["HSE06 single point with band energies (36 atoms, 12 k-points, bands at 6 k-points): 25 s on 16 vCPUs (AMD EPYC).", "r²SCAN+rVV10 single point with independent-particle optics (36 atoms, 45 k-points, 172 bands, k·p interpolation between the k-points): 75 s on 16 vCPUs (Intel Xeon).", "r²SCAN+rVV10 single point with independent-particle optics (36 atoms, 45 k-points, 1 k-point for the optics, 54 empty bands): 28 s on 16 vCPUs (Intel Xeon).", "Together these used 34 vCPU-minutes."]}}